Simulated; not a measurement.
{"formula": "Sr2PtZnN", "space_group": "P2_1/m", "property": "electric field gradients and quadrupole couplings", "method": {"name": "r²SCAN", "program": "dft", "known_error": "In our tests on 74 crystals, 83 quadrupole couplings of various elements lay typically 10% from the measured ones, and within 25% four times in five, though small ones can be far off."}, "notes": ["The gradients are for atoms at rest. Vzz is the tensor's principal value of largest size. A coupling is the size of eQVzz/h, for the isotope's tabulated quadrupole moment Q (Stone, IAEA, INDC(NDS)-0833, 2021). A site's number counts its element's sites in the structure's order.", "Spin–orbit coupling is left out, which can move the gradients at and beside Pt. In our tests it moved some heavy elements' by next to nothing, and Bi's in Bi₂Se₃ by over half."], "caution": "Some of these results are doubtful; see the notes after them.", "values": {"sites": {"Sr1": {"Vzz_1e21_V_per_m2": 6.83, "asymmetry": 0.05, "isotope": "87Sr", "quadrupole_coupling_size_MHz": 50.4, "highest_NQR_line_MHz": 8.39}, "Sr2": {"Vzz_1e21_V_per_m2": -1.52, "asymmetry": 0.17, "isotope": "87Sr", "quadrupole_coupling_size_MHz": 11.2, "highest_NQR_line_MHz": 1.87}, "Pt": {"Vzz_1e21_V_per_m2": null}, "Zn": {"Vzz_1e21_V_per_m2": -13.3, "asymmetry": 0.88, "isotope": "67Zn", "quadrupole_coupling_size_MHz": 39.3, "highest_NQR_line_MHz": 10.6}, "N": {"Vzz_1e21_V_per_m2": 2.37, "asymmetry": 0.46, "Vzz_axis": "towards a neighbouring Zn", "isotope": "14N", "quadrupole_coupling_size_MHz": 1.17, "highest_NQR_line_MHz": 1.01}}}, "structure": {"cell": {"a": 6.812, "b": 4.039, "c": 8.508, "beta": 108.62}, "sites": [["Sr", "2e", 0.1697, 0.25, 0.3768], ["Sr", "2e", 0.2075, 0.25, 0.9656], ["Pt", "2e", 0.6852, 0.25, 0.3046], ["Zn", "2e", 0.5313, 0.25, 0.7387], ["N", "2e", 0.8235, 0.25, 0.8282]], "relaxed_in": "r²SCAN", "starting_structure": "a calculated one from the Alexandria database"}, "ground_state": {"method": "r²SCAN", "program": "dft", "energy_above_hull_meV_per_atom": 74, "magnetic_order": "none"}, "notes_on_the_results": {"notes": ["In 10²¹ V/m², Vzz comes out as −26.9 (asymmetry 0.33) at Pt. That isn't given as a value, since it's what is left of large parts that cancel, on which our codes have disagreed.", "By Löwdin's projections, N's p orbital along the axis of Vzz holds 1.40 electrons, and the two across it 1.47 each on average. These counts move charge from anions to cations, so they compare only between sites with like neighbours, and to about 0.03 electron. In our tests an imbalance of under 0.2 electron followed the gradient poorly.", "At Sr1, Sr2 and Zn, a coarser mesh of k-points may change the gradient by up to a quarter, or by 0.04 × 10²¹ V/m² where it is small.", "Where the asymmetry is near 1, Vzz's sign and axis say little."]}, "run_times": {"this_property": ["r²SCAN single point with electric field gradients, 2 runs (10 atoms): 18 s (840 k-points) and 36 s (1,764 k-points) on 16 vCPUs (AMD EPYC).", "r²SCAN single point (10 atoms, 384 k-points): 14 s on 16 vCPUs (AMD EPYC).", "Together these used 18 vCPU-minutes."]}}